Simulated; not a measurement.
{"formula": "Sr2Pd6P", "space_group": "C2/m", "property": "electric field gradients and quadrupole couplings", "method": {"name": "r²SCAN", "program": "dft", "known_error": "In our tests on 74 crystals, 83 quadrupole couplings of various elements lay typically 10% from the measured ones, and within 25% four times in five, though small ones can be far off."}, "notes": ["The gradients are for atoms at rest. Vzz is the tensor's principal value of largest size. A coupling is the size of eQVzz/h, for the isotope's tabulated quadrupole moment Q (Stone, IAEA, INDC(NDS)-0833, 2021). A site's number counts its element's sites in the structure's order."], "caution": "Some of these results are doubtful; see the notes after them.", "structure": {"cell": {"a": 10.163, "b": 5.791, "c": 5.899, "beta": 106.37}, "sites": [["Sr", "4i", 0.3674, 0, 0.1822], ["Pd", "4i", 0.1161, 0, 0.7028], ["Pd", "8j", 0.1392, 0.249, 0.3001], ["P", "2a", 0, 0, 0]], "relaxed_in": "r²SCAN", "starting_structure": "a calculated one from the Alexandria database"}, "values": {"sites": {"Sr": {"Vzz_1e21_V_per_m2": 1.69, "asymmetry": 0.31, "Vzz_axis": "towards a neighbouring Pd", "isotope": "87Sr", "quadrupole_coupling_size_MHz": 12.4, "highest_NQR_line_MHz": 2.06}, "Pd1": {"Vzz_1e21_V_per_m2": null}, "Pd2": {"Vzz_1e21_V_per_m2": null}, "P": {"Vzz_1e21_V_per_m2": -2.46, "asymmetry": 0.68}}}, "ground_state": {"method": "r²SCAN", "program": "dft", "energy_above_hull_meV_per_atom": 79, "magnetic_order": "none"}, "notes_on_the_results": {"notes": ["In 10²¹ V/m², Vzz comes out as −7.22 (asymmetry 0.96) at Pd1 and −8.79 (asymmetry 0.63) at Pd2. That isn't given as a value, since it's what is left of large parts that cancel, on which our codes have disagreed.", "At P, a coarser mesh of k-points may change the gradient by up to a quarter, or by 0.04 × 10²¹ V/m² where it is small.", "Where the asymmetry is near 1, Vzz's sign and axis say little."]}, "run_times": {"this_property": ["r²SCAN single point with electric field gradients, 2 runs (9 atoms): 32 s (1,152 k-points) and 80 s (2,352 k-points) on 16 vCPUs (Intel Xeon)."]}}